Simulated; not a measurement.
{"formula": "HgCrIrO6", "space_group": "C2", "property": "band gap", "method": {"name": "HSE06, without phonons or spin–orbit coupling", "program": "dft", "known_error": "In our tests on 44 magnetic insulators of 3d metals, HSE06 missed the measured gap, mostly an edge of absorption, by 0.7 eV on average, and was usually too wide."}, "notes": ["Whether the gap is direct is judged in the zone of the magnetic cell, which is twice as large as the crystal's primitive cell and folds its bands.", "HSE06 with spin–orbit coupling isn't set up here for magnets.", "Spin–orbit coupling, which is left out, may change this gap.", "The remaining notes are on the crystal's structure and ground state.", "Without a U, r²SCAN can turn an insulating oxide or halide with moments into a metal.", "The magnetic orders were compared without spin–orbit coupling, which is strong on Ir, and can change which is lowest.", "r²SCAN can give a metal moments that are too large, or that the real one lacks, and can choose the wrong order."], "caution": "Some of these results are doubtful; see the notes after them.", "structure": {"cell": {"a": 5.04, "b": 8.968, "c": 4.832, "beta": 94.31}, "sites": [["Hg", "2a", 0, 0, 0], ["Cr", "2b", 0, 0.6648, 0.5], ["Ir", "2b", 0, 0.3333, 0.5], ["O", "4c", 0.1377, 0.5017, 0.7225], ["O", "4c", 0.2004, 0.8105, 0.713], ["O", "4c", 0.2075, 0.1867, 0.7116]], "relaxed_in": "r²SCAN", "starting_structure": "a calculated one from the Alexandria database"}, "values": {"band_gap_eV": 0.69, "gap_type": "direct", "least_direct_gap_eV": 0.69, "band_gap_with_spin_orbit_eV": null}, "ground_state": {"method": "r²SCAN", "program": "dft", "energy_above_hull_meV_per_atom": 130, "band_gap_eV": 0.0, "band_gap_with_spin_orbit_eV": 0.0, "magnetic_order": "antiferromagnetic"}, "notes_on_the_results": {"notes": ["HSE06 can hold up moments and open a false gap in a compound of a 4d or 5d metal that is really a metal, as many ruthenates and molybdates are.", "The structure was relaxed as a metal's, since r²SCAN leaves it no gap.", "The remaining notes are on the crystal's structure and ground state.", "The crystal's relaxation began in space group P312 with 9 atoms in the primitive cell, and didn't keep that symmetry.", "Spin–orbit coupling takes the ground state's density of states at the Fermi level from 0.14 to 0.17 per eV per atom."]}, "run_times": {"this_property": ["HSE06 single point with band energies, 3 runs (18 atoms, 75 k-points, spin-polarised): from 2.2 min (bands at 7 k-points) to 3.4 min (bands at 5 k-points) on 16 vCPUs (Intel Xeon), summing to 8.3 min.", "PBEsol+U single point, 7 runs (18 atoms, 12 k-points, spin-polarised): 11 to 17 s each on 4 vCPUs (Intel Xeon), summing to 96 s.", "PBEsol+U search for the lowest filling of the orbitals (18 atoms, 12 k-points, spin-polarised, light settings): 69 s on 4 vCPUs (Intel Xeon).", "Together these used 2.4 vCPU-hours."]}}